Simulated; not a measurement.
{"material": "amorphous Mo₇₇Si₂₃", "nominal_atomic_percent": {"Mo": 77.0, "Si": 23.0}, "how_its_cells_were_made": "The learned potential PET-MAD-S 1.6 cooled 6 melts of about 100 atoms (starting temperature 2300 to 2700 K) at 25 to 30 K/ps, with its pressure corrected to DFT's, to 45% of their starting temperature, and then to 300 K in a few ps. VASP, in r²SCAN at one k-point, without spin, then relaxed each glass's atoms and volume at 0 K. So fast a quench leaves more disorder than a real glass has, and the composition may really crystallise or unmix.", "cell": "Number 5 of 6. One cell's values scatter about the glass's.", "atoms_in_the_cell": {"Mo": 77, "Si": 23}, "structure": {"method": "A learned potential's quench, relaxed in r²SCAN by VASP.", "cubic_cell_side_angstrom": 11.495, "positions_angstrom": {"Mo": [[6.62, 4.64, 3.74], [2.31, 2.18, 7.1], [3.05, 2.42, 9.98], [8.74, 2.15, 0.33], [6.01, 9.95, 1.72], [5.21, 9.16, 6.51], [6.85, 8.3, 11.42], [10.76, 0.2, 9.93], [8.9, 11.18, 7.99], [8.44, 10.9, 3.59], [10.79, 3.1, 2.47], [3.7, 1.05, 4.79], [2.08, 6.26, 6.09], [8.03, 2.11, 3.12], [8.11, 5.05, 7.79], [4.34, 4.53, 10.89], [9.19, 2.48, 9.33], [10.98, 1.36, 6.86], [5.67, 6.17, 9.23], [2.76, 6.83, 9.53], [6.85, 8.86, 4.07], [0.02, 5.39, 1.31], [3.75, 3.99, 5.12], [6.73, 7.3, 7.19], [5.89, 4.68, 6.5], [2.99, 10.67, 2.54], [10.55, 6.09, 6.27], [1.62, 4.37, 3.24], [0.05, 9.96, 3.39], [8.83, 3.63, 5.19], [6.34, 0.1, 5.66], [4.5, 8.86, 9.09], [2.29, 9.04, 7.47], [5.68, 0.63, 3.13], [4.41, 4.87, 2.42], [7.55, 4.33, 10.55], [3.68, 11.1, 6.83], [5.98, 2.94, 1.24], [9.23, 6.57, 0.41], [7.22, 9.15, 8.99], [6.33, 5.76, 0.82], [2.45, 3.23, 0.9], [0.45, 2.84, 8.96], [0.59, 6.94, 3.85], [0.63, 7.5, 11.27], [9.41, 8.03, 7.5], [2.59, 8.79, 4.71], [10.27, 5.58, 9.31], [3.39, 4.45, 8.08], [0.19, 3.99, 5.37], [8.47, 4.45, 1.72], [8.27, 11.05, 10.64], [10.14, 10.44, 5.74], [4.45, 0.85, 0.73], [0.35, 10.11, 0.77], [1.42, 1.1, 2.49], [9.88, 8.78, 10.2], [9.95, 5.58, 3.49], [8.03, 6.37, 5.22], [10.66, 1.2, 4.14], [7.55, 2.31, 7.35], [0.43, 7.43, 8.45], [1.39, 9.69, 9.88], [1.37, 4.76, 10.39], [4.62, 7.9, 2.31], [2.63, 6.24, 1.01], [5.2, 6.82, 4.76], [6.16, 1.7, 10.27], [4.86, 2.02, 7.37], [10.07, 0.37, 1.64], [1.25, 11.11, 5.58], [9.57, 8.28, 4.35], [3.65, 11.47, 9.42], [6.16, 11.27, 8.29], [8.81, 9.38, 1.55], [0.24, 2.04, 11.46], [3.4, 9.39, 0.15]], "Si": [[8.66, 1.07, 5.56], [6.06, 2.55, 5.04], [4.56, 7.2, 11.27], [5.8, 3.71, 8.86], [10.77, 7.91, 1.94], [8.11, 6.86, 9.63], [0.91, 5.01, 7.82], [7.3, 0.48, 1.27], [1.38, 0.2, 8.26], [11.16, 9.91, 8.03], [7.78, 9.54, 6.31], [3.02, 6.43, 3.71], [4.68, 10.04, 4.23], [5.67, 10.6, 10.74], [1.89, 8.42, 2.14], [2.09, 0.31, 11.48], [0.28, 8.43, 5.91], [1.46, 2.09, 4.78], [7.7, 7.03, 2.56], [10.2, 4.04, 11.2], [10.16, 3.73, 7.36], [3.82, 2.47, 2.84], [4.18, 6.84, 7.24]]}}, "density": {"method": "The volume that VASP's r²SCAN gave after the learned potential's quench.", "known_error": "Against 31 measured amorphous metals it was 3% high on average, and its root-mean-square error in a change was 9%.", "g_per_cm3": 8.78}, "resistivity": {"method": "Calculated by the Kubo–Greenwood formula, in r²SCAN without spin, by our plane-wave PAW DFT code, at 500 eV on a shifted 3×3×3 mesh. The formula's delta function is broadened to a half-width of 0.1 eV at 1/e of its height. The conductivity is averaged over the axes. The structure is VASP's relaxed one, with no thermal motion, so the temperature enters only by the Fermi function. Spin–orbit coupling, localisation beyond the cell, and a real sample's impurities, voids and surfaces are left out.", "known_error": "It narrowly missed our bar on 93 measured amorphous metals with under 40% of Mn, Fe and Co. It was about 10% low on average, and the root-mean-square error of the logarithm was 26% (32% among films), against 53% for one constant. By a split made afterwards, the 71 that are based on transition metals give 21% against 28%, with 83% of clearly different pairs in the right order, where our bar is 85%. All ten that measure over 300 µΩ cm came out at 0.4 to 0.7 of that. Only one of the 93 held nitrogen, and none was a boride or phosphide of an early transition metal.", "cautions": ["Some of these results are doubtful; see the notes after them."], "at_300_k_microohm_cm": 153.0, "at_other_broadenings_microohm_cm": {"0.05 eV": 157.0, "0.2 eV": 144.0, "0.4 eV": 130.0}, "notes_on_the_results": {"cautions": ["In this cell, the program found no broadening at which the conductivity is level at 300 K.", "Among the checked alloys that were calculated at 100 to 200 µΩ cm, one constant did as well as this method (22%), so a small difference from another such alloy may not be real."]}}, "density_of_states": {"method": "Our sums over the same levels, in r²SCAN without spin, by our plane-wave PAW DFT code, each broadened by exp(−x²/s²) with s = 0.15 eV, and counting both spins.", "known_error": "It wasn't checked against measurements. A measured Sommerfeld coefficient is larger than the bare one, by the electrons' coupling to vibrations and spins.", "at_the_fermi_level_per_ev_and_atom": 0.68}, "run_times": ["r²SCAN ground state and Kubo–Greenwood sums in our DFT code (100 atoms): 215 s on 16 vCPUs (AMD EPYC)."]}